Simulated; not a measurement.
{"material": "amorphous C₄₇Si₄₆H₇ at 2.672 g/cm³", "nominal_atomic_percent": {"C": 47.0, "H": 7.0, "Si": 46.0}, "how_its_cells_were_made": "Learned potentials (NEPs) cooled 6 melts of about 105 atoms (starting temperature 3700 to 4000 K) at 33 to 140 K/ps, at the stated density. Of several coolings of each, the amorphous one of lowest energy was annealed by the learned potential PET-MAD. The amorphous ones were 1 from NEP89 and 5 from the NEP fitted to PBEsol. VASP, in r²SCAN+rVV10 without spin, then relaxed each glass's atoms at 0 K. Springs hindered gas molecules from forming while it was hot. The density is an input. So fast a quench leaves far more dangling bonds than a real film has, and the composition may really crystallise or unmix.", "cell": "Number 3 of 6. One cell's values scatter about the glass's.", "atoms_in_the_cell": {"C": 49, "H": 8, "Si": 48}, "structure": {"method": "A learned potential's quench, last relaxed in r²SCAN+rVV10 by our DFT code.", "cubic_cell_side_angstrom": 10.652, "positions_angstrom": {"C": [[4.18, 0.41, 5.98], [3.87, 8.21, 4.78], [1.23, 1.44, 7.39], [0.38, 7.61, 0.4], [6.23, 2.63, 6.42], [9.69, 3.5, 2.27], [0.4, 2.47, 10.3], [5.98, 10.13, 7.93], [3.48, 1.04, 8.86], [5.47, 10.21, 3.17], [0.15, 4.33, 7.56], [7.46, 1.8, 3.68], [1.8, 6.54, 6.31], [9.3, 2.77, 5.74], [4.33, 1.52, 1.03], [0.66, 8.07, 3.57], [7.76, 5.15, 7.1], [7.21, 4.21, 0.66], [9.8, 5.58, 4.89], [2.01, 2.4, 2.15], [3.42, 8.55, 8.05], [3.02, 7.83, 1.73], [5.29, 6.75, 10.06], [4.42, 4.71, 1.58], [4.41, 2.55, 3.94], [4.83, 5.88, 6.92], [6.77, 9.0, 7.96], [10.09, 0.79, 3.47], [7.08, 7.52, 5.06], [8.87, 6.42, 2.31], [7.41, 1.09, 0.7], [1.58, 10.48, 0.37], [8.12, 8.31, 10.62], [5.44, 3.49, 9.34], [6.61, 4.88, 4.29], [5.25, 9.45, 0.01], [9.74, 7.59, 6.8], [3.53, 5.4, 4.01], [10.45, 8.01, 8.14], [1.22, 3.04, 4.79], [3.25, 3.52, 6.78], [2.32, 6.02, 8.98], [2.55, 0.04, 3.32], [1.26, 5.27, 1.58], [7.63, 10.5, 5.57], [9.86, 5.36, 10.17], [5.87, 7.29, 2.35], [8.3, 9.46, 2.54], [8.46, 2.74, 8.71]], "H": [[1.95, 9.53, 6.03], [2.95, 3.28, 10.2], [7.51, 5.39, 8.14], [10.24, 0.2, 9.24], [8.82, 1.7, 8.62], [6.88, 3.77, 1.62], [10.43, 9.11, 8.27], [9.55, 9.29, 4.93]], "Si": [[5.3, 5.52, 3.08], [6.21, 2.98, 4.5], [4.37, 10.01, 9.01], [2.53, 8.75, 3.43], [5.54, 4.92, 0.01], [8.5, 10.16, 0.74], [5.67, 0.25, 1.22], [3.43, 9.34, 6.25], [0.1, 6.83, 2.15], [0.28, 7.09, 5.26], [4.11, 2.35, 9.99], [1.89, 4.94, 7.46], [8.17, 6.08, 4.06], [8.78, 1.26, 4.9], [7.91, 3.26, 6.98], [2.63, 0.78, 1.54], [9.52, 5.62, 6.76], [6.45, 5.95, 5.98], [7.94, 8.68, 6.35], [10.03, 3.72, 9.18], [4.17, 0.64, 4.11], [1.6, 1.36, 9.12], [9.93, 9.54, 3.52], [3.04, 1.6, 7.08], [3.88, 2.94, 2.19], [4.15, 6.77, 8.54], [7.17, 2.73, 10.09], [4.73, 7.87, 0.93], [5.57, 8.35, 3.88], [1.72, 7.54, 7.95], [3.08, 3.64, 4.84], [0.73, 3.4, 1.37], [8.87, 4.9, 1.17], [10.16, 3.83, 4.26], [0.36, 2.74, 6.49], [1.73, 8.73, 0.67], [8.7, 1.88, 2.34], [2.91, 5.78, 2.21], [4.98, 3.86, 7.4], [7.73, 7.79, 1.81], [1.08, 5.92, 10.48], [9.65, 7.38, 9.86], [1.22, 1.5, 3.62], [6.05, 0.68, 6.49], [6.5, 8.27, 9.71], [7.15, 10.57, 3.7], [10.52, 0.56, 0.03], [3.49, 6.5, 5.49]]}}, "density": {"method": "It's an input.", "g_per_cm3": 2.67}, "pressure": {"method": "The static pressure at that density, in r²SCAN+rVV10 by our DFT code.", "known_error": "It was within 1.5 GPa of VASP's in 19 films. It depends on the quench, and isn't a prediction of a deposited film's stress.", "caution": "Some of these results are doubtful; see the notes after them.", "gpa": -11.0, "notes_on_the_results": {"caution": ["At this density the quenched network is strongly stretched, so the values below aren't those of a film that is free of stress."]}}, "thermal_conductivity": {"method": "Calculated by the harmonic theory of Allen and Feldman, in r²SCAN+rVV10 without spin, by our plane-wave PAW DFT code. That relaxed the cell's atoms again at its volume, to 0.003 eV/Å, and found its force constants by perturbation theory, at 500 eV and the k-point (¼, ¼, ¼). They were interpolated to 4×4×4 wavevectors, with the long-ranged forces of the Born charges. A mode's diffusivity sums its couplings to the others by the heat flux, and we gave that sum's delta function a Gaussian's standard deviation of 1.7 meV, which is four spacings of the lower half of the modes. The modes have Bose–Einstein statistics, and the structure is frozen at every temperature. Anharmonicity, the long free paths of sound waves, any electrons' heat and a film's interfaces are left out.", "known_error": "It failed its check, and can read far too low. For 17 films of silicon nitride, silicon and carbon at room temperature, it gave a median 0.7 of the measured value, and 0.4 to 1.0 for eight in ten. It told them apart no better than one constant does. Hydrogenated silicon came out at a third of the measured value, and a bulk diamond-like carbon at under a tenth. Three carbon films read 0.8 to 1.5 at room temperature, and 0.4 to 0.9 at 100 K.", "cautions": ["Some of these results are doubtful; see the notes after them."], "at_300_k_w_per_m_k": 1.41, "along_x_y_and_z_at_300_k_w_per_m_k": [1.48, 1.38, 1.36], "by_temperature_w_per_m_k": {"100 K": 0.547, "150 K": 0.883, "200 K": 1.12, "250 K": 1.29, "300 K": 1.41, "400 K": 1.55, "500 K": 1.63, "600 K": 1.68}, "notes_on_the_results": {"cautions": ["In this cell, halving or doubling the Gaussian changes the value at 300 K by 13%.", "In this cell, halving or doubling the Gaussian changes the value at 100 K by 27%."]}}, "dielectric_response": {"method": "Perturbation theory in r²SCAN+rVV10 by our DFT code, on a shifted 2×2×2 mesh, with the ions' part from the harmonic modes at Γ. One soft mode can dominate that part in a cell.", "known_error": "These weren't checked against measurements, and defect levels in a quenched cell's gap can inflate them. In 16 cells the electronic constant was a median 7% above that of a method in VASP, and the static one 11%.", "electronic_dielectric_constant": 7.26, "static_dielectric_constant": 11.7, "mean_born_charges_e": {"C": -2.53, "H": -0.32, "Si": 2.63}}, "run_times": ["r²SCAN+rVV10 relaxation, perturbation theory with a field and Allen–Feldman sums in our DFT code (105 atoms): 524 s on 16 vCPUs (AMD EPYC)."]}